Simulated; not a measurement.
{"formula": "K3Sc2RhO6", "space_group": "C2/m", "property": "spin–orbit splittings at the band edges", "method": {"name": "r²SCAN with spin–orbit coupling", "program": "dft", "known_error": "In our tests on 11 semiconductors with no atom heavier than tellurium, r²SCAN's split-off energies were typically 5% under the measured ones (in Carrier and Wei, arXiv:cond-mat/0403409), while its gaps are usually too narrow, and its spin splittings have had only one test against measurement (Sakano et al., arXiv:1205.3005)."}, "notes": ["The bands, and so the gap, were made self-consistent with spin–orbit coupling, with no atom moved.", "The crystal has an inversion, which with time reversal keeps every level twofold, so no band's spins are split.", "Coordinates of k are in the reciprocal axes of the conventional cell.", "The remaining notes are on the crystal's structure and ground state.", "In our tests on compounds of Rh, Ir, Pd, Pt or Au with oxygen or a halogen, the gap in r²SCAN was typically 30 to 50% narrower than HSE06's, which may itself be too wide."], "values": {"r²SCAN_gap_without_the_coupling_eV": 2.37, "r²SCAN_gap_with_the_coupling_eV": 2.35, "valence_top_at": "zone-boundary point k = (0, 1, 0)", "conduction_bottom_at": "near k = (0.49, 0.01, −0.51)", "valence_spin_splitting_meV": 0, "valence_spin_splitting_coefficient_α_eV_Å": 0, "conduction_spin_splitting_meV": 0, "conduction_spin_splitting_coefficient_α_eV_Å": 0}, "structure": {"cell": {"a": 5.499, "b": 9.518, "c": 6.328, "beta": 106.77}, "sites": [["K", "2a", 0, 0, 0], ["K", "4g", 0, 0.3368, 0], ["Sc", "4h", 0, 0.1669, 0.5], ["Rh", "2d", 0, 0.5, 0.5], ["O", "4i", 0.2274, 0, 0.6795], ["O", "8j", 0.2262, 0.3338, 0.6804]], "relaxed_in": "r²SCAN", "starting_structure": "a calculated one from the Alexandria database"}, "ground_state": {"method": "r²SCAN", "program": "dft", "energy_above_hull_meV_per_atom": 22, "magnetic_order": "none"}, "notes_on_the_results": {"notes": ["Without the coupling, neither edge is a threefold level that lies clear of the other bands, so no split-off energy is given."]}, "run_times": {"this_property": ["r²SCAN+SOC single point with band energies (12 atoms, 63 k-points, with a search for the band edges over many further k-points): 22 s on 16 vCPUs (Intel Xeon)."]}}